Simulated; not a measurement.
{"formula": "Sr4Cu2Mn3O8Se2", "space_group": "I4/mmm", "property": "magnetic ordering temperature, exchange couplings and magnons", "method": {"name": "r²SCAN linear response, with a classical Monte Carlo", "program": "The DFT code and UppASD 6.0.2"}, "notes": ["These values belong to the calculated collinear order, which may well not be the real one, and another order would have others.", "The spins are turned slightly, with all the electrons free to relax, and the energy is mapped on E = −Σ J e·e over pairs of unit vectors, so a positive J favours parallel spins.", "The model leaves out anisotropy, which can hold a collinear order against a small gain.", "The Curie–Weiss temperature is much rougher than an ordering temperature, and can have the wrong sign where couplings compete.", "A coupling's neighbours are the number of such pairs that an atom of its first site has, on average.", "An element's sites are numbered as they come in the structure.", "The remaining notes are on the crystal's structure and ground state.", "Without a U, r²SCAN can turn an insulating oxide or halide with moments into a metal.", "r²SCAN can give a metal moments that are too large, or that the real one lacks, and can choose the wrong order."], "caution": "Some of these results are doubtful; see the notes after them.", "structure": {"cell": {"a": 3.869, "c": 35.697}, "sites": [["Sr", "4e", 0, 0, 0.3401], ["Sr", "4e", 0, 0, 0.4483], ["Cu", "4d", 0, 0.5, 0.25], ["Mn", "2a", 0, 0, 0], ["Mn", "4e", 0, 0, 0.1079], ["O", "4c", 0, 0.5, 0], ["O", "4e", 0, 0, 0.054], ["O", "8g", 0, 0.5, 0.116], ["Se", "4e", 0, 0, 0.2066]], "relaxed_in": "r²SCAN", "starting_structure": "a calculated one from the Open Quantum Materials Database"}, "values": {"curie_temperature_K": null, "mean_field_temperature_K": null, "curie_weiss_temperature_K": 134, "model_keeps_the_order": false, "magnon_bandwidth_meV": null, "mean_spins_with_what_they_induce_μB": {"Mn1": 3.38, "Mn2": 3.91}, "chief_couplings": [{"pair": "Mn1–Mn2", "distance_Å": 3.85, "neighbours": 2, "J_meV": 20.6}, {"pair": "Mn1–Mn2", "distance_Å": 5.46, "neighbours": 8, "J_meV": -1.4}, {"pair": "Mn1–Mn1", "distance_Å": 3.87, "neighbours": 4, "J_meV": -5.8}, {"pair": "Mn1–Mn1", "distance_Å": 7.74, "neighbours": 4, "J_meV": 2.9}, {"pair": "Mn2–Mn2", "distance_Å": 3.87, "neighbours": 4, "J_meV": 9.2}, {"pair": "Mn2–Mn2", "distance_Å": 5.47, "neighbours": 4, "J_meV": -0.9}, {"pair": "Mn2–Mn2", "distance_Å": 7.7, "neighbours": 1, "J_meV": -7.7}, {"pair": "Mn2–Mn2", "distance_Å": 10.51, "neighbours": 4, "J_meV": 0.04}]}, "ground_state": {"method": "r²SCAN", "program": "dft", "energy_above_hull_meV_per_atom": 16, "magnetic_order": "ferromagnetic", "kind_of_order_is_decided_in_this_method": false}, "notes_on_the_results": {"notes": ["An oxide or a halide without a gap is often a false metal, whose couplings can be far from the real crystal's.", "In this calculation it is a metal. The moment on O2 (0.16 μB) counts as induced, and not as a spin. Induced moments are by Hirshfeld's partitioning.", "All of one atom's couplings add up to: Mn1 +20.7, Mn2 +40.2 meV. The model fades them out between 12 and 24 Å, and each sum is of the faded ones, though the chief couplings are given whole. Couplings that aren't listed change these sums markedly.", "Cooled in UppASD, the model ends in a spiral or canted state, 3.9 meV per spin below this order. That gain is 18.7% of the cooled state's energy. In that state the Mn1–Mn2 pairs at 3.85 Å that are parallel in this order have a mean cosine of +0.29, and the Mn1–Mn1 pairs at 3.87 Å that are parallel in this order have a mean cosine of −1.00.", "In a classical Monte Carlo (UppASD) the cooled state orders at 63 K, against 171 K in mean field. Since that state isn't the collinear order that was calculated, neither of its temperatures is given as a value. Couplings from small turns may not hold so far from the calculated order, so they suggest only that turning some spins would lower it. In one direction its order has next to no stiffness, since its layers or chains are hardly coupled or since couplings cancel, and a lone layer or chain of such spins never quite orders. So the Monte Carlo's figure is only an estimate: the temperature at which the order spreads across the finite sample that was simulated, or across one of its layers. Whether and where the real crystal orders would depend on its anisotropy and on quantum fluctuations, which are left out.", "The response is on a k-mesh of 392 points, with a smearing of 0.1 eV.", "A metal's distant couplings converge slowly. In our test on 142 metals of up to 16 atoms, by the force theorem, a k-mesh 1.5 times as fine, with the couplings faded out by 36 Å, changed the mean-field temperature by a median 1%. It changed those stiffnesses and magnon speeds that we would give as values by a median 3%, and one in ten by over 14%, and it reversed the order's stability against small turns in 9 of the metals.", "The remaining notes are on the crystal's structure and ground state.", "The magnetic order is undecided, since the lowest states are too close to rank with confidence."]}, "run_times": {"this_property": ["r²SCAN single point (19 atoms, 49 k-points, spin-polarised, light settings): 21 s on 4 vCPUs (Intel Xeon).", "r²SCAN single point with exchange couplings (19 atoms, 392 k-points, spin-polarised): 23 min on 8 vCPUs (Intel Xeon).", "UppASD, classical Heisenberg Monte Carlo temperature scan with the model's ground state (3 spins and 991 couplings per cell, supercells of some thousands of spins): 10 min on 2 vCPUs (AMD EPYC).", "Together these used 3.5 vCPU-hours."]}}